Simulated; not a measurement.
{"formula": "Ba3MgSi2O8", "space_group": "P-3", "property": "elastic stiffness", "method": {"name": "r²SCAN, from the stresses under strains of about 1% with the atoms relaxed, at 0 K", "program": "dft", "known_error": "In our tests of r²SCAN on semiconductors and insulators without moments, the bulk modulus was typically 6% from the measured one (167 crystals), and the shear modulus 4%, mostly too high (57)."}, "notes": ["The constants are the independent ones, in Voigt's notation, with x along a and y in the plane of a and b.", "The first three moduli are a polycrystal's, as Hill's means of Reuss's and Voigt's bounds, and they give the sound speeds and the Debye temperature. The hydrostatic bulk modulus is a single crystal's, in the limit of zero pressure. The minimum conductivity is Cahill's estimate of what vibrations alone would carry in the same solid fully disordered, at high temperature, and isn't the crystal's.", "An elastically stable crystal can still have unstable vibrations.", "The remaining notes are on the crystal's structure and ground state.", "The gap in r²SCAN is typically 20 to 30% too narrow, by our tests."], "values": {"bulk_modulus_GPa": 101, "shear_modulus_GPa": 55.2, "young_modulus_GPa": 140, "poisson_ratio": 0.27, "elastically_stable": true, "elastic_constants_GPa": {"C11": 190, "C12": 75.0, "C13": 41.1, "C33": 212, "C44": 42.1, "C14": 0.9, "C15": 2.6}, "density_g_per_cm3": 5.18, "hydrostatic_bulk_modulus_GPa": 101, "bulk_modulus_bounds_GPa": [101, 101], "shear_modulus_bounds_GPa": [53.1, 57.3], "universal_anisotropy_index": 0.39, "bulk_over_shear_modulus": 1.82, "young_moduli_along_x_y_z_GPa": [157, 157, 199], "linear_compressibilities_along_x_y_z_per_TPa": [3.24, 3.24, 3.47], "longitudinal_sound_speed_km_per_s": 5.8, "transverse_sound_speed_km_per_s": 3.27, "mean_sound_speed_km_per_s": 3.63, "debye_temperature_K": 447, "minimum_lattice_thermal_conductivity_W_per_m_K": 1.2}, "structure": {"cell": {"a": 9.727, "c": 7.284}, "sites": [["Ba", "1a", 0, 0, 0], ["Ba", "2d", "1/3", "2/3", 0.0085], ["Ba", "6g", 0.0021, 0.3341, 0.6811], ["Mg", "1b", 0, 0, 0.5], ["Mg", "2d", "1/3", "2/3", 0.5178], ["Si", "6g", 0.0093, 0.3379, 0.2427], ["O", "6g", 0.0013, 0.8254, 0.6756], ["O", "6g", 0.0514, 0.3572, 0.0275], ["O", "6g", 0.1562, 0.6656, 0.701], ["O", "6g", 0.1558, 0.4903, 0.3513]], "relaxed_in": "r²SCAN", "starting_structure": "a calculated one from the Materials Project"}, "ground_state": {"method": "r²SCAN", "program": "dft", "energy_above_hull_meV_per_atom": 3, "magnetic_order": "none"}, "run_times": {"this_property": ["r²SCAN relaxation in a fixed cell for the elastic constants, 5 runs (42 atoms, 36 k-points): from 15 s (1 step) to 54 s (5 steps) on 16 vCPUs (AMD EPYC), summing to 3.0 min."]}}